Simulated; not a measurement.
{"formula": "NbVMnNi9", "space_group": "R3m", "property": "plasma frequency and Fermi velocity", "method": {"name": "r²SCAN", "program": "The DFT code and BoltzTraP2 26.3.1", "known_error": "In our tests on 28 metals, its plasma frequencies missed the measured ones by 13% in the median and were mostly too high, most of all in the magnets Fe and FeSn, at 1.7 and 2.6 times the measured."}, "notes": ["BoltzTraP2 interpolated the bands from 512 irreducible k-points. The sums over the Fermi surface are at 300 K, without spin–orbit coupling. The plasma frequency is Drude's, unscreened. All electrons are taken to have one mean free path λ, which isn't calculated. Correlations that make electrons heavier are left out.", "These are the figures of the magnetic order that is given, and can change much with that order.", "The remaining notes are on the crystal's structure and ground state.", "r²SCAN can give a metal moments that are too large, or that the real one lacks, and can choose the wrong order."], "structure": {"cell": {"a": 5.051, "c": 18.533}, "sites": [["Nb", "3a", 0, 0, 0], ["V", "3a", 0, 0, 0.2194], ["Mn", "3a", 0, 0, 0.4369], ["Ni", "9b", 0.1619, 0.8381, 0.7772], ["Ni", "9b", 0.166, 0.834, 0.5524], ["Ni", "9b", 0.1713, 0.8287, 0.3275]], "relaxed_in": "r²SCAN", "starting_structure": "a calculated one, made by putting other elements into a structure from the Materials Project or the Crystallography Open Database and relaxing it with the learned potential PET-OMat"}, "values": {"plasma_frequency_eV": 1.99, "rms_fermi_velocity_1e5_m_per_s": 2.01, "resistivity_times_mean_free_path_1e-16_ohm_m2": 37.9, "lowest_plasma_frequency_eV": 1.57, "highest_plasma_frequency_eV": 2.17, "resistivity_times_mean_free_path_along_best_axis_1e-16_ohm_m2": 32.7, "resistivity_times_mean_free_path_along_worst_axis_1e-16_ohm_m2": 56.1, "spin_polarisation_of_current_percent": 28}, "ground_state": {"method": "r²SCAN", "program": "dft", "energy_above_hull_meV_per_atom": 32, "magnetic_order": "ferromagnetic"}, "notes_on_the_results": {"notes": ["The plasma frequency is 2.17 eV in the ab plane and 1.57 along c, with a root mean square of 1.99.", "The resistivity times λ is 32.7 × 10⁻¹⁶ Ω m² in the ab plane and 56.1 along c, with a harmonic mean of 37.9.", "The mean plasma frequency is 1.59 eV for the majority spin and 1.20 eV for the minority spin, which add in squares. In these sums the two spins have 0.38 and 0.04 states per eV and atom, with root-mean-square velocities of 1.70 and 3.83 × 10⁵ m/s. With one relaxation time, the current's spin polarisation is 28%, in favour of the majority spin."]}, "run_times": {"this_property": ["r²SCAN single point with band energies, 6 runs (12 atoms, 800 k-points, spin-polarised): from 22 s (bands at 72 k-points) to 80 s (bands at 320 k-points) on 16 vCPUs (AMD EPYC), summing to 5.4 min.", "BoltzTraP2, band interpolation and Boltzmann transport, 3 runs (12 atoms, 18 bands): from 6 s (72 irreducible k-points) to 8 s (512 irreducible k-points) on 4 vCPUs (Intel Xeon), summing to 22 s.", "Together these used 87 vCPU-minutes."]}}